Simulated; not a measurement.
{"formula": "BaPtGe", "space_group": "Pnma", "property": "relaxed structure and formation energy", "method": {"name": "r²SCAN", "program": "our DFT code", "known_error": "On alloys and other crystals with few anions or none in our tests, it missed measured formation enthalpies by 0.05 eV per atom and volumes by 1.5% on average. Its competing phases and elements may have used any of our builds. Put on one zero, their energies agreed within 0.13 meV per atom in nine of ten, but about one magnetic run in fifty ended in another state."}, "notes": ["A learned potential took the relaxation's first steps, and DFT finished it. No distortion of lower symmetry was looked for, except any that an order of spins or orbitals brings, so the crystal may be unstable against one.", "The values with spin–orbit coupling rest on a further run, with no atom moved. All the others leave it out. In our tests on six compounds, our DFT code and VASP differed by 0.01 eV per atom on average in the coupling's effect on the formation energy.", "The hull is built from a list of measured and predicted phases of these elements, in the same method. Most of those were relaxed by a learned potential and then loosely by DFT, which in a few left the potential's cell as it was.", "In our tests the cohesive energies of 22 transition metals missed by 0.4 eV per atom on average, and a compound carries its elements' errors in proportion.", "The states at the Fermi level are averaged over about 0.1 eV.", "The formation energy is relative to bcc Ba, fcc Pt and diamond Ge."], "structure": {"cell": {"a": 6.264, "b": 4.42, "c": 11.883}, "sites": [["Ba", "4c", 0.1274, 0.25, 0.144], ["Pt", "4c", 0.1206, 0.25, 0.4566], ["Ge", "4c", 0.3697, 0.25, 0.8712]], "relaxed_in": "r²SCAN", "before_relaxation": {"source": "a guess, made by putting other elements into another crystal's structure, and relaxing or resizing it with learned potentials", "space_group": "Pnma", "cell": {"a": 6.258, "b": 4.427, "c": 12.011}, "sites": [["Ba", "4c", 0.1266, 0.25, 0.1462], ["Pt", "4c", 0.1175, 0.25, 0.4582], ["Ge", "4c", 0.3648, 0.25, 0.8739]]}}, "values": {"formation_energy_eV_per_atom": -0.907, "energy_above_hull_meV_per_atom": 114, "cohesive_energy_eV_per_atom": 4.77, "band_gap_eV": 0.0, "states_at_fermi_level_per_eV_per_atom": 0.22, "unenhanced_sommerfeld_coefficient_mJ_per_K2_per_mol_of_atoms": 0.52, "density_g_per_cm3": 8.18, "volume_Å3_per_atom": 27.42, "magnetic_order": "none", "formation_energy_with_spin_orbit_eV_per_atom": -0.888, "band_gap_with_spin_orbit_eV": 0.0, "states_at_fermi_level_with_spin_orbit_per_eV_per_atom": 0.25, "dimensions_of_bonding": 3, "is_polar": false, "nearest_neighbours_Å": {"Pt–Ge": 2.43, "Ba–Pt": 3.31}, "neighbours": {"Ba": "5 Pt at 3.31 to 3.71 Å, 7 Ge at 3.49 to 3.85 Å and 2 Ba at 4.02 Å", "Pt": "3 Ge (2 at 2.43 and 1 at 2.58 Å), 2 Pt at 2.87 Å and 5 Ba at 3.31 to 3.71 Å", "Ge": "3 Pt (2 at 2.43 and 1 at 2.58 Å) and 7 Ba at 3.49 to 3.85 Å"}, "lowest_mixture_of_other_formulas": [{"formula": "Ba2PtGe3", "space_group": "Fmmm", "share_of_atoms": 0.4, "formation_energy_eV_per_atom": -0.804, "structure_is_from": "Alexandria"}, {"formula": "BaPt2Ge2", "space_group": "C2/c", "share_of_atoms": 0.333, "formation_energy_eV_per_atom": -0.85, "structure_is_from": "OQMD"}, {"formula": "BaPt", "space_group": "P6_3/mmc", "share_of_atoms": 0.267, "formation_energy_eV_per_atom": -0.893, "structure_is_from": "the Materials Project"}], "energy_above_that_mixture_meV_per_atom": -64}, "measured": ["Measured on BaGePt (P213): volume 25.59 Å³/atom (diffraction)."], "notes_on_the_results": {"notes": ["The crystal lies 114 meV per atom above another structure of this formula, a measured one (COD 1527354) in space group P2_13. That structure has a formation energy of −1.021 eV per atom and 26.0 Å³ per atom, and is listed with 12 atoms in its primitive cell. On its own mesh of k-points, that structure's gap is zero in r²SCAN.", "The relaxed crystal is itself among the listed phases, one built by analogy with a form of BaNiGe.", "No lower state came from starting with parallel spins.", "It has no gap, as the valence and conduction bands overlap, by at least 0.26 eV.", "With spin–orbit coupling it has no gap, as the valence and conduction bands overlap by at least 0.27 eV. Without it there is none, as they overlap by at least 0.26 eV. The two overlaps come from different k-points, so a change in them needn't all be the coupling's."]}, "run_times": {"relaxation_and_ground_state": ["The learned potential PET-MAD, first guess at the structure, which DFT may not use (12 atoms): 11 s on 4 vCPUs (AMD EPYC).", "Our DFT code, r²SCAN single point, 4 runs (12 atoms): from 23 s (96 k-points, light settings) to 48 s (96 k-points, spin-polarised, light settings) on 4 vCPUs (Intel Xeon), summing to 2.6 min.", "Our DFT code, r²SCAN single point (12 atoms, 288 k-points): 18 s on 16 vCPUs (Intel Xeon).", "Our DFT code, r²SCAN relaxation (12 atoms, 126 k-points, 5 steps): 14 s on 16 vCPUs (Intel Xeon).", "Our DFT code, r²SCAN single point with band energies, 2 runs (12 atoms, 140 k-points): 19 s (bands at 398 k-points) and 42 s (bands at 147 k-points) on 16 vCPUs (Intel Xeon).", "Our DFT code, r²SCAN single point with band energies, 2 runs (12 atoms, 140 k-points): 35 s (bands at 15 k-points) and 58 s (bands at 19 k-points) on 4 vCPUs (Intel Xeon).", "Our DFT code, r²SCAN single point with density of states (12 atoms, 64 k-points, 512-point k-mesh for the density of states): 10 s on 16 vCPUs (Intel Xeon).", "Our DFT code, r²SCAN+SOC single point with density of states (12 atoms, 64 k-points, 512-point k-mesh for the density of states): 70 s on 16 vCPUs (Intel Xeon).", "Our DFT code, r²SCAN+SOC single point with band energies (12 atoms, 64 k-points, bands at 13 k-points): 25 s on 16 vCPUs (Intel Xeon).", "Together these used 70 vCPU-minutes."]}}